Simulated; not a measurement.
{"formula": "FeAsO", "space_group": "P2_1/c", "property": "electric field gradients and quadrupole couplings", "method": {"name": "r²SCAN", "program": "dft", "known_error": "In our tests on 74 crystals, none a known magnet or with a U, 83 quadrupole couplings lay typically 10% from the measured ones, but small ones can be far off, and in four salts with nearly degenerate d orbitals Fe's Mössbauer splittings were mostly 1.6 to 3 times too large."}, "notes": ["The gradients are for atoms at rest. Vzz is the tensor's principal value of largest size. A coupling is the size of eQVzz/h, for the isotope's tabulated quadrupole moment Q (Stone, IAEA, INDC(NDS)-0833, 2021).", "The gradients are those of the magnetic state, whose order, uneven filling of the orbitals or slight distortion can give a site a gradient or an asymmetry that the structure's symmetry forbids. Where it makes a site's atoms differ, the largest is given. An NQR line leaves out the hyperfine field of that order, which would split it.", "The remaining notes are on the crystal's structure and ground state.", "Without a U, r²SCAN can turn an insulating oxide or halide with moments into a metal.", "r²SCAN can give a metal moments that are too large, or that the real one lacks, and can choose the wrong order."], "caution": "Some of these results are doubtful; see the notes after them.", "values": {"sites": {"Fe": {"Vzz_1e21_V_per_m2": -9.48, "asymmetry": 0.6}, "As": {"Vzz_1e21_V_per_m2": 29.8, "asymmetry": 0.59, "Vzz_axis": "towards a neighbouring O", "isotope": "75As", "quadrupole_coupling_size_MHz": 224, "highest_NQR_line_MHz": 118}, "O": {"Vzz_1e21_V_per_m2": 6.81, "asymmetry": 0.38, "isotope": "17O", "quadrupole_coupling_size_MHz": 4.22, "highest_NQR_line_MHz": 1.23}}}, "structure": {"cell": {"a": 5.509, "b": 5.331, "c": 5.503, "beta": 101.26}, "sites": [["Fe", "4e", 0.2069, 0.018, 0.2244], ["As", "4e", 0.342, 0.596, 0.1701], ["O", "4e", 0.1464, 0.1106, 0.8376]], "relaxed_in": "r²SCAN", "starting_structure": "a calculated one from the Alexandria database"}, "ground_state": {"method": "r²SCAN", "program": "dft", "energy_above_hull_meV_per_atom": 405, "magnetic_order": "antiferromagnetic"}, "notes_on_the_results": {"notes": ["By Löwdin's projections, As's p orbital along the axis of Vzz holds 0.72 electrons, and the two across it 1.26 each on average. These counts move charge from anions to cations, so they compare only between sites with like neighbours, and to about 0.03 electron. In our tests such counts followed large changes of a gradient, but not always those of about 10%.", "At Fe and O, a coarser mesh of k-points may change the gradient by up to a quarter, or by 0.04 × 10²¹ V/m² where it is small."]}, "run_times": {"this_property": ["r²SCAN single point with electric field gradients, 2 runs (24 atoms, spin-polarised): 3.2 min (320 k-points) and 4.9 min (600 k-points) on 16 vCPUs (AMD EPYC).", "r²SCAN single point (24 atoms, 320 k-points, spin-polarised): 3.6 min on 16 vCPUs (AMD EPYC).", "Together these used 3.1 vCPU-hours."]}}